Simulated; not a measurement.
{"step": "SiClOC(CH3)(CHC(CH3)(O))* → SiOC(CH3)(CHC(CH3)(O))* + Cl*", "face": "CoSi₂(110)", "about": "Part of a network of reactions for the thermal atomic layer deposition of CoSi2 on itself. The slab was cut from the crystal at rev-vdW-DF2's lattice (a = 5.349 Å), and is 7.6 Å thick, with its lowest 60% of atoms held and Co and Si outermost. In rev-vdW-DF2 its surface energy is 16% above that of the lowest face that was tried, (111), at chemical potentials midway between those of the film's equilibria with its two neighbouring solids. In rev-vdW-DF2's tests of this slab with Cl, CO and an adatom, a finer k-mesh than the energies' moved an energy of adsorption by up to 0.03 eV (1.8%), a wider cell (where the site was the same) by 0.02 eV (1.3%), and more held layers by 0.03 eV (1.8%), where the percentages are of those energies' mean size.", "method": "Plane-wave PAW DFT in our DFT code. rev-vdW-DF2 made the structures and vibrations, from starts that learned potentials proposed, and r²SCAN+rVV10, optB88-vdW and RPBE are single points on those structures. optB88-vdW is close kin to rev-vdW-DF2, so their agreement shows little, and RPBE has no dispersion, so it binds large fragments too weakly. A star marks what is adsorbed. Each fragment is alone in its cell on a clean face, where a film that grows is crowded and rough. Energies are electronic, with no zero-point energy unless they say so. The slab is Co30Si60, with its lowest 54 atoms held, in a cell of 1.21 nm² by 25 Å, with a dipole correction. Its k-mesh is 2×2 shifted for structures and 3×3 shifted for energies, which are extrapolated from a Gaussian smearing of 0.2 eV. Each energy had a search for lower electronic states. rev-vdW-DF2's also tested for a magnet, and the other methods have spin only where it found one. Wavenumbers are with the slab held still, so by the reduced mass the stretch of a bond to one of its atoms is too low, by up to about half where that atom is much the lighter. Reactants and products are each at their lowest found, and apart, from runs that aren't among those timed here. Atoms count as bonded within 1.22 times the sum of their covalent radii plus 0.1 Å, and hollows of different stacking aren't told apart.", "search": "The learned potential PET-MAD began 18 scans and 40 guesses with the bonds half made, and refined the lowest, which it also tried at 24 other places. Another learned potential climbed from 32 copies of the lowest tops. DFT tried 3 of the lowest paths, and a lower one may exist. Moves between sites and conformers are taken to be faster than the step. One calculator jumped between all these structures, which is the likely cause of any warning on its trajectory's energy.", "known_errors": ["Against 15 barriers of small molecules on Ru, Rh, Ir and NiAl, derived from measurements (three are those of functionals that match molecular beams, one of them RPBE), the mean absolute error was 0.41 eV (46% of the mean size) in rev-vdW-DF2, 0.50 (55%) in r²SCAN+rVV10, 0.35 (39%) in optB88-vdW and 0.16 (18%) in RPBE. On average rev-vdW-DF2 put the 7 from the gas 0.56 eV (77%) too low, the 5 splittings on the surface 0.29 eV (31%) too low and the 3 recombinations 0.28 eV (22%) too high. In rev-vdW-DF2, 29 differences between them of over 0.2 eV (0.87 on average) were 58% off, and 86% had the right sign. So rev-vdW-DF2 missed our pass mark (0.2 eV and 25%, with differences under 50% off and 85% right in sign). RPBE met it. Trends between faces are barely tested. No measured case had a halogen, a precursor or a large ligand, or was on Mo or a silicide.", "A random 162 steps were searched again on PET-MAD alone, about three times as hard and from another seed. In rev-vdW-DF2 its top was over 0.1 eV lower (about 14% of a typical barrier) in 24, and that much higher in 11. Only 10 of the lower ones were converged saddles that lead to the products, and those were at most 0.5 eV lower.", "As a test of the program alone, VASP made r²SCAN+rVV10 single points on the same structures for 1099 steps of smaller fragments without spin. Its barriers differed from our DFT code's by a mean 0.004 eV (0.6% of their mean size), and by at most 0.03."], "outcome": "The top is a saddle that was converged on DFT's forces, with a negative curvature along its mode. DFT relaxations from its two sides gave the structures before and after it. Those could stop at 0.05 eV/Å, so either may be a shelf and no true minimum.", "top_above_the_reactants_eV": {"rev-vdW-DF2": 0.75, "r²SCAN+rVV10": 0.73, "optB88-vdW": 0.79, "RPBE": 1.1, "range": "0.37 eV, 44% of their mean size (0.06 eV without RPBE)"}, "reaction_energy_eV": {"rev-vdW-DF2": 0.48, "r²SCAN+rVV10": 0.29, "optB88-vdW": 0.63, "RPBE": 0.28, "range": "0.35 eV, 83% of their mean size (0.34 eV without RPBE)", "signs": "agree"}, "rates": {"about": "By transition-state theory, at kT/h over the highest in free energy of the top and the two sides, with no tunnelling, diffusion or count of equivalent paths. Where two fragments meet, a constant is per site, and is to be multiplied by both coverages. The adsorbate's atoms vibrate harmonically on a rigid slab, with imaginary modes and those under 50 cm⁻¹ raised to that, which understates the entropy of what is loosely bound.", "°C": [200, 300, 400], "forward": {"rev-vdW-DF2_zero_point_change_to_the_top_eV": -0.03, "rev-vdW-DF2_prefactor_over_the_top_at_300_°C_per_s": "3.6e+12", "log10_rate_constant_per_s": {"rev-vdW-DF2": [4.8, 6.2, 7.2], "r²SCAN+rVV10": [5.0, 6.4, 7.3], "optB88-vdW": [4.4, 5.9, 6.9], "RPBE": [1.1, 3.2, 4.6], "range": [3.9, 3.2, 2.7], "range_without_RPBE": [0.6, 0.5, 0.4]}}, "backward": {"rev-vdW-DF2_zero_point_change_to_the_top_eV": 0.0, "rev-vdW-DF2_prefactor_over_the_top_at_300_°C_per_s": "8.8e+11", "log10_rate_constant_per_s": {"rev-vdW-DF2": [9.1, 9.6, 9.9], "r²SCAN+rVV10": [7.3, 8.1, 8.7], "optB88-vdW": [10.3, 10.6, 10.8], "RPBE": [3.2, 4.7, 5.8], "range": [7.1, 5.9, 5.0], "range_without_RPBE": [3.0, 2.5, 2.1]}}}, "in_rev-vdW-DF2": {"apart": {"SiClOC(CH3)(CHC(CH3)(O))*": "C to 1 Si; O to 1 Si; C to 1 Co (×2); Si to 1 Co and 1 Si", "SiOC(CH3)(CHC(CH3)(O))*": "C to 1 Co; O to 1 Si; Si to 2 Co and 4 Si", "Cl*": "Cl to 1 Co and 1 Si"}, "along_the_path": {"before": {"eV_against_the_top_on_the_structures_mesh": -0.2, "parting_Si15–Cl16_Å": 2.31, "bonded": "C to 1 Co (×2); O to 1 Si; C to 1 Si; Si to 1 Co and 1 Si; Cl to 1 Co"}, "top": {"eV_against_the_top_on_the_structures_mesh": 0.0, "parting_Si15–Cl16_Å": 2.94, "bonded": "C to 1 Co (×2); O to 1 Si; C to 1 Si; Si to 1 Co and 2 Si; Cl to 1 Co and 1 Si"}, "after": {"eV_against_the_top_on_the_structures_mesh": -0.04, "parting_Si15–Cl16_Å": 3.33, "bonded": "C to 1 Co (×2); O to 1 Si; C to 1 Si; Si to 1 Co and 2 Si; Cl to 1 Co and 1 Si"}}, "at_the_top": {"bonds_to_the_slab_Å": {"C5–Co(s)": [2.25], "O6–Si(s)": [1.72], "C7–Co(s)": [2.07], "C9–Si(s)": [2.01], "Si15–Co(s)": [2.17], "Si15–Si(s)": [2.65, 2.92], "Cl16–Co(s)": [2.3], "Cl16–Si(s)": [2.52]}, "own_bonds_Å": {"C1–C5": 1.5, "C5–O6": 1.39, "C5–C7": 1.41, "C7–C9": 1.52, "C9–C10": 1.52, "C9–O14": 1.44, "O14–Si15": 1.63}, "bader_charge_e": -1.58, "bader_charges_e": {"C1": 0.03, "C5": 0.42, "O6": -1.31, "C7": -0.12, "C9": -0.04, "C10": 0.02, "O14": -1.36, "Si15": 1.15, "Cl16": -0.56}, "work_function_eV": {"clean": 5.09, "with_it": 4.61}, "d_band_centre_of_the_bonded_atoms_when_clean_eV": -1.17, "largest_move_of_a_slab_atom_Å": 0.38, "wavenumbers_cm-1": "28i 84 111 117 133 136 173 196 208 225 233 240 253 260 296 313 346 428 466 494 581 621 709 804 850 885 973 992 999 1018 1049 1120 1135 1252 1345 1352 1405 1415 1423 1431 1453 2921 2931 2993 3007 3035 3040 3042", "structure_Å": "C1 0.00 0.00 2.85; H2 -0.97 -0.23 2.38; H3 0.05 1.07 3.09; H4 0.05 -0.57 3.80; C5 1.16 -0.44 2.01; O6 1.02 -1.77 1.60; C7 2.41 0.19 2.09; H8 2.41 1.12 2.67; C9 3.78 -0.46 2.02; C10 3.91 -1.62 3.01; H11 3.78 -1.23 4.04; H12 4.89 -2.11 2.93; H13 3.12 -2.37 2.82; O14 4.71 0.57 2.40; Si15 6.05 1.37 1.92; Cl16 7.20 -1.33 1.99; Co(s) 1.88 0.56 0.12; Si(s) 1.55 -1.89 -0.04; Si(s) 3.85 -1.04 0.10; Co(s) 7.05 2.00 0.10; Si(s) 6.58 -0.17 -0.16; Si(s) 5.16 3.38 0.00; Co(s) 8.33 -1.61 0.00"}}, "run_times": ["a search for a fragment's poses with the learned potential PET-MAD (106 atoms): 1,701 s on 16 vCPUs (Intel Xeon).", "a search for a step's saddles with the learned potential PET-MAD (106 atoms): 2,296 s on 16 vCPUs (Intel Xeon).", "rev-vdW-DF2 search for a saddle and its ends in our DFT code, with the learned potential PET-MAD choosing the steps (106 atoms): 2,473 s on 16 vCPUs (Intel Xeon).", "rev-vdW-DF2 relaxation of a slab in our DFT code (90 atoms): 25 s on 16 vCPUs (AMD EPYC).", "rev-vdW-DF2 single point on a slab in our DFT code, with a search for lower electronic states, 3 runs (90 to 106 atoms): 59 to 470 s each on 16 vCPUs (AMD EPYC, Intel Xeon).", "r²SCAN+rVV10 single point on a slab in our DFT code, with a search for lower electronic states, 2 runs (90 to 106 atoms): 132 to 336 s each on 16 vCPUs (AMD EPYC, Intel Xeon).", "optB88-vdW single point on a slab in our DFT code, with a search for lower electronic states, 2 runs (90 to 106 atoms): 57 to 154 s each on 16 vCPUs (AMD EPYC, Intel Xeon).", "RPBE single point on a slab in our DFT code, with a search for lower electronic states, 2 runs (90 to 106 atoms): 38 to 50 s each on 16 vCPUs (AMD EPYC, Intel Xeon).", "searches for saddles and their ends with a learned potential, and not DFT (106 atoms): 22 s on one shared H100.", "rev-vdW-DF2 force constants of an adsorbate by finite differences in our DFT code, 3 runs (106 atoms): 587 to 1,450 s each on 16 vCPUs (AMD EPYC, Intel Xeon)."]}